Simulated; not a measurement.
{"formula": "Sr6Zn2Sn", "space_group": "Immm", "property": "Mössbauer parameters", "of": {"nucleus": "119Sn"}, "method": {"name": "r²SCAN", "program": "dft", "known_error": "These runs use the DFT code's usual PAW data, as the ground state did."}, "notes": ["The parameters are for atoms at rest. Velocities are for the γ ray of 23.87 keV. The splitting has the sign of eQVzz, for the excited level's tabulated quadrupole moment Q of −132 mb (Stone, IAEA, INDC(NDS)-0833, 2021). A site's number counts its element's sites in the structure's order.", "The hyperfine field rests on the calculated magnetic order, leaves out its orbital and dipolar parts, and isn't given as a value. At Sb in Pd₂MnSb it was 15% too large (Phys. Rev. C 13, OSTI 7362589).", "The isomer shift is against CaSnO₃ or SnO₂, from the density at the nucleus by a straight line that is fitted to the measured shifts of 27 sites. How well it ranks similar crystals hasn't been tested.", "Spin–orbit coupling is left out, which can move the gradients at and beside Sn. In our tests it moved some heavy elements' by next to nothing, and Bi's in Bi₂Se₃ by over half.", "The gradients are those of the magnetic state, whose order, uneven filling of the orbitals or slight distortion can give a site a gradient or an asymmetry that the structure's symmetry forbids.", "Where the asymmetry is near 1, the signs and Vzz's axis say little.", "The remaining notes are on the crystal's structure and ground state.", "r²SCAN can give a metal moments that are too large, or that the real one lacks, and can choose the wrong order."], "caution": "The crystal's structure or ground state is in some doubt; see the notes after the results.", "values": {"sites": {"Sn1": {"isomer_shift_mm_per_s": 1.91, "quadrupole_splitting_mm_per_s": 0.71, "Vzz_1e21_V_per_m2": -8.38, "asymmetry": 0.42, "Vzz_axis": "at 37° to its shortest bond (to Sr)", "contact_hyperfine_field_T": null}, "Sn2": {"isomer_shift_mm_per_s": 2.03, "quadrupole_splitting_mm_per_s": -0.61, "Vzz_1e21_V_per_m2": 6.44, "asymmetry": 0.94, "Vzz_axis": "along b (towards a neighbouring Zn)", "contact_hyperfine_field_T": null}}, "mean_isomer_shift_mm_per_s": 1.97}, "structure": {"cell": {"a": 10.653, "b": 11.209, "c": 11.448}, "sites": [["Sr", "8l", 0, 0.3102, 0.2483], ["Sr", "8m", 0.1925, 0, 0.1663], ["Sr", "8n", 0.2734, 0.3232, 0], ["Zn", "4g", 0, 0.1656, 0], ["Zn", "4i", 0, 0, 0.3908], ["Sn", "2b", 0, 0.5, 0.5], ["Sn", "2d", 0.5, 0, 0.5]], "relaxed_in": "r²SCAN", "starting_structure": "a calculated one from the Alexandria database"}, "ground_state": {"method": "r²SCAN", "program": "dft", "energy_above_hull_meV_per_atom": null, "magnetic_order": "antiferromagnetic"}, "notes_on_the_results": {"notes": ["At Sn1 the calculation gives a contact hyperfine field of zero.", "At Sn2 the calculation gives a contact hyperfine field of size 4.1 T.", "The remaining notes are on the crystal's structure and ground state.", "In its magnetic order, a distortion shifts atoms by up to 0.02 Å, which is averaged out in the structure that is given.", "We don't give the energy above the hull, which is in doubt."]}, "run_times": {"this_property": ["r²SCAN single point with electric field gradients (36 atoms, 96 k-points, spin-polarised): 8.2 min on 16 vCPUs (Intel Xeon).", "r²SCAN single point with electric field gradients on a coarser k-mesh as a check (36 atoms, 48 k-points, spin-polarised): 1.9 min on 16 vCPUs (Intel Xeon).", "Together these used 2.7 vCPU-hours."]}}